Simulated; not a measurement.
{"series": "on α-cristobalite SiO₂(101) with 4.9 single silanols per nm²: first AlEt₃ monomer binds at O–H and loses Et as C₂H₆; and in this step HY replaces the grafted group's Et with Y, releasing C₂H₆", "what_changes": "the molecule HY", "about": "These values are gathered from the members' own records, and the series may have further members that aren't given here. A pair of members is compared in the methods that have both. The methods disagree on it if two put it in opposite orders, each by more than any stated margin, and it's otherwise too close to tell if one is within that margin. Signs are counted likewise. A percentage is null where the mean size is within the margin. Agreement between methods doesn't show that they're right.", "quantities": [{"quantity": "the barrier from the lowest earlier minimum on the surface to the saddle, in eV", "methods_and_checks": ["Plane-wave PAW DFT on slabs in the DFT code, with no zero-point terms. A learned potential proposed the structures, r²SCAN+rVV10 converged them, and any other method is a single point on those. This sort of step missed our check against measurements. Against 4 measured apparent activation energies, of silanes with silica's OH and of water with Al–CH₃, with zero-point terms added, r²SCAN+rVV10 was off by 0.27 eV on average (31% of their mean size), and too low in 2. On the same structures the error was 0.26 eV (30%) in HSE06-D3(BJ), 0.28 eV (33%) in rev-vdW-DF2, 0.48 eV (56%) in RPBE. Of 5 differences over 0.3 eV between those cases, r²SCAN+rVV10 had the right sign in 3, and was off by 0.45 eV (55%) on average. One reference was measured in supercritical CO₂, and one is our slope through two measured rates. No barrier of a metal precursor, or on a nitride, was checked. As a rough test of energies, one molecule's ligand exchanges in r²SCAN+rVV10 released this share of a whole cycle's measured heat, which includes the film's condensation: 72% for Al₂O₃. RPBE has no dispersion term, so can put a state that dispersion binds, as it does a large adsorbed molecule, far too high. The methods' agreement is therefore also counted without it. A value “on a cluster” is a hybrid's on the slab, corrected to the named method on a cluster that is cut from it, and so isn't independent of that hybrid's."], "members": [{"member": "H₂O", "r²SCAN+rVV10": 0.68, "CCSD(T) on a cluster": 0.97, "HSE06-D3(BJ)": 0.8, "rev-vdW-DF2": 0.65, "RPBE": 0.71, "ωB97M-V": 0.94}, {"member": "NH₃", "r²SCAN+rVV10": 0.75, "CCSD(T) on a cluster": 0.98, "HSE06-D3(BJ)": 0.87, "rev-vdW-DF2": 0.76, "RPBE": 0.97, "ωB97M-V": 0.95}], "agreement": {"margin": 0.03, "all methods but CCSD(T) on a cluster and RPBE": {"on_each_member's_sign": {"agree": 2, "disagree": 0}, "on_each_pair's_order": {"agree": 0, "disagree": 0, "too_close_to_tell": 1}}, "all methods": {"on_each_member's_sign": {"agree": 2, "disagree": 0}, "on_each_pair's_order": {"agree": 0, "disagree": 0, "too_close_to_tell": 1}}, "HSE06-D3(BJ) against r²SCAN+rVV10": {"on_each_member's_sign": {"agree": 2, "disagree": 0}, "on_each_pair's_order": {"agree": 1, "disagree": 0}, "mean_difference": 0.12, "mean_absolute_difference_as_percent_of_the_mean_size": 16.8, "mean_absolute_difference_in_changes_between_members_as_percent_of_their_mean_size": 0.0}, "rev-vdW-DF2 against r²SCAN+rVV10": {"on_each_member's_sign": {"agree": 2, "disagree": 0}, "on_each_pair's_order": {"agree": 1, "disagree": 0}, "mean_difference": -0.01, "mean_absolute_difference_as_percent_of_the_mean_size": 2.8, "mean_absolute_difference_in_changes_between_members_as_percent_of_their_mean_size": 57.1}, "ωB97M-V against r²SCAN+rVV10": {"on_each_member's_sign": {"agree": 2, "disagree": 0}, "on_each_pair's_order": {"agree": 0, "disagree": 0, "too_close_to_tell": 1}, "mean_difference": 0.23, "mean_absolute_difference_as_percent_of_the_mean_size": 32.2, "mean_absolute_difference_in_changes_between_members_as_percent_of_their_mean_size": 85.7}, "CCSD(T) on a cluster against r²SCAN+rVV10": {"on_each_member's_sign": {"agree": 2, "disagree": 0}, "on_each_pair's_order": {"agree": 0, "disagree": 0, "too_close_to_tell": 1}, "mean_difference": 0.26, "mean_absolute_difference_as_percent_of_the_mean_size": 36.4, "mean_absolute_difference_in_changes_between_members_as_percent_of_their_mean_size": 85.7}, "RPBE against r²SCAN+rVV10": {"on_each_member's_sign": {"agree": 2, "disagree": 0}, "on_each_pair's_order": {"agree": 1, "disagree": 0}, "mean_difference": 0.125, "mean_absolute_difference_as_percent_of_the_mean_size": 17.5, "mean_absolute_difference_in_changes_between_members_as_percent_of_their_mean_size": 271.4}}}, {"quantity": "the largest rise on the whole way from the reactants to the products, any desorption included, in eV", "methods_and_checks": ["Plane-wave PAW DFT on slabs in the DFT code, with no zero-point terms. A learned potential proposed the structures, r²SCAN+rVV10 converged them, and any other method is a single point on those. This sort of step missed our check against measurements. Against 4 measured apparent activation energies, of silanes with silica's OH and of water with Al–CH₃, with zero-point terms added, r²SCAN+rVV10 was off by 0.27 eV on average (31% of their mean size), and too low in 2. On the same structures the error was 0.26 eV (30%) in HSE06-D3(BJ), 0.28 eV (33%) in rev-vdW-DF2, 0.48 eV (56%) in RPBE. Of 5 differences over 0.3 eV between those cases, r²SCAN+rVV10 had the right sign in 3, and was off by 0.45 eV (55%) on average. One reference was measured in supercritical CO₂, and one is our slope through two measured rates. No barrier of a metal precursor, or on a nitride, was checked. As a rough test of energies, one molecule's ligand exchanges in r²SCAN+rVV10 released this share of a whole cycle's measured heat, which includes the film's condensation: 72% for Al₂O₃. RPBE has no dispersion term, so can put a state that dispersion binds, as it does a large adsorbed molecule, far too high. The methods' agreement is therefore also counted without it. A value “on a cluster” is a hybrid's on the slab, corrected to the named method on a cluster that is cut from it, and so isn't independent of that hybrid's."], "members": [{"member": "H₂O", "r²SCAN+rVV10": 0.68, "CCSD(T) on a cluster": 0.97, "HSE06-D3(BJ)": 0.8, "rev-vdW-DF2": 0.65, "RPBE": 0.71, "ωB97M-V": 0.94}, {"member": "NH₃", "r²SCAN+rVV10": 0.75, "CCSD(T) on a cluster": 0.98, "HSE06-D3(BJ)": 0.87, "rev-vdW-DF2": 0.76, "RPBE": 0.97, "ωB97M-V": 0.95}], "agreement": {"margin": 0.03, "all methods but CCSD(T) on a cluster and RPBE": {"on_each_member's_sign": {"agree": 2, "disagree": 0}, "on_each_pair's_order": {"agree": 0, "disagree": 0, "too_close_to_tell": 1}}, "all methods": {"on_each_member's_sign": {"agree": 2, "disagree": 0}, "on_each_pair's_order": {"agree": 0, "disagree": 0, "too_close_to_tell": 1}}, "HSE06-D3(BJ) against r²SCAN+rVV10": {"on_each_member's_sign": {"agree": 2, "disagree": 0}, "on_each_pair's_order": {"agree": 1, "disagree": 0}, "mean_difference": 0.12, "mean_absolute_difference_as_percent_of_the_mean_size": 16.8, "mean_absolute_difference_in_changes_between_members_as_percent_of_their_mean_size": 0.0}, "rev-vdW-DF2 against r²SCAN+rVV10": {"on_each_member's_sign": {"agree": 2, "disagree": 0}, "on_each_pair's_order": {"agree": 1, "disagree": 0}, "mean_difference": -0.01, "mean_absolute_difference_as_percent_of_the_mean_size": 2.8, "mean_absolute_difference_in_changes_between_members_as_percent_of_their_mean_size": 57.1}, "ωB97M-V against r²SCAN+rVV10": {"on_each_member's_sign": {"agree": 2, "disagree": 0}, "on_each_pair's_order": {"agree": 0, "disagree": 0, "too_close_to_tell": 1}, "mean_difference": 0.23, "mean_absolute_difference_as_percent_of_the_mean_size": 32.2, "mean_absolute_difference_in_changes_between_members_as_percent_of_their_mean_size": 85.7}, "CCSD(T) on a cluster against r²SCAN+rVV10": {"on_each_member's_sign": {"agree": 2, "disagree": 0}, "on_each_pair's_order": {"agree": 0, "disagree": 0, "too_close_to_tell": 1}, "mean_difference": 0.26, "mean_absolute_difference_as_percent_of_the_mean_size": 36.4, "mean_absolute_difference_in_changes_between_members_as_percent_of_their_mean_size": 85.7}, "RPBE against r²SCAN+rVV10": {"on_each_member's_sign": {"agree": 2, "disagree": 0}, "on_each_pair's_order": {"agree": 1, "disagree": 0}, "mean_difference": 0.125, "mean_absolute_difference_as_percent_of_the_mean_size": 17.5, "mean_absolute_difference_in_changes_between_members_as_percent_of_their_mean_size": 271.4}}}, {"quantity": "the saddle's energy from the gas, in eV", "methods_and_checks": ["Plane-wave PAW DFT on slabs in the DFT code, with no zero-point terms. A learned potential proposed the structures, r²SCAN+rVV10 converged them, and any other method is a single point on those. This sort of step missed our check against measurements. Against 4 measured apparent activation energies, of silanes with silica's OH and of water with Al–CH₃, with zero-point terms added, r²SCAN+rVV10 was off by 0.27 eV on average (31% of their mean size), and too low in 2. On the same structures the error was 0.26 eV (30%) in HSE06-D3(BJ), 0.28 eV (33%) in rev-vdW-DF2, 0.48 eV (56%) in RPBE. Of 5 differences over 0.3 eV between those cases, r²SCAN+rVV10 had the right sign in 3, and was off by 0.45 eV (55%) on average. One reference was measured in supercritical CO₂, and one is our slope through two measured rates. No barrier of a metal precursor, or on a nitride, was checked. As a rough test of energies, one molecule's ligand exchanges in r²SCAN+rVV10 released this share of a whole cycle's measured heat, which includes the film's condensation: 72% for Al₂O₃. RPBE has no dispersion term, so can put a state that dispersion binds, as it does a large adsorbed molecule, far too high. The methods' agreement is therefore also counted without it. A value “on a cluster” is a hybrid's on the slab, corrected to the named method on a cluster that is cut from it, and so isn't independent of that hybrid's."], "members": [{"member": "H₂O", "r²SCAN+rVV10": -0.34, "CCSD(T) on a cluster": 0.02, "HSE06-D3(BJ)": -0.21, "rev-vdW-DF2": -0.27, "RPBE": 0.07, "ωB97M-V": -0.01}, {"member": "NH₃", "r²SCAN+rVV10": -0.29, "CCSD(T) on a cluster": -0.03, "HSE06-D3(BJ)": -0.22, "rev-vdW-DF2": -0.23, "RPBE": 0.15, "ωB97M-V": -0.05}], "agreement": {"margin": 0.03, "all methods but CCSD(T) on a cluster and RPBE": {"on_each_member's_sign": {"agree": 1, "disagree": 0, "too_close_to_tell": 1}, "on_each_pair's_order": {"agree": 0, "disagree": 1}}, "all methods": {"on_each_member's_sign": {"agree": 0, "disagree": 2}, "on_each_pair's_order": {"agree": 0, "disagree": 1}}, "HSE06-D3(BJ) against r²SCAN+rVV10": {"on_each_member's_sign": {"agree": 2, "disagree": 0}, "on_each_pair's_order": {"agree": 0, "disagree": 0, "too_close_to_tell": 1}, "mean_difference": 0.1, "mean_absolute_difference_as_percent_of_the_mean_size": 31.7, "mean_absolute_difference_in_changes_between_members_as_percent_of_their_mean_size": 120.0}, "rev-vdW-DF2 against r²SCAN+rVV10": {"on_each_member's_sign": {"agree": 2, "disagree": 0}, "on_each_pair's_order": {"agree": 1, "disagree": 0}, "mean_difference": 0.065, "mean_absolute_difference_as_percent_of_the_mean_size": 20.6, "mean_absolute_difference_in_changes_between_members_as_percent_of_their_mean_size": 20.0}, "ωB97M-V against r²SCAN+rVV10": {"on_each_member's_sign": {"agree": 1, "disagree": 0, "too_close_to_tell": 1}, "on_each_pair's_order": {"agree": 0, "disagree": 1}, "mean_difference": 0.285, "mean_absolute_difference_as_percent_of_the_mean_size": 90.5, "mean_absolute_difference_in_changes_between_members_as_percent_of_their_mean_size": 180.0}, "CCSD(T) on a cluster against r²SCAN+rVV10": {"on_each_member's_sign": {"agree": 0, "disagree": 0, "too_close_to_tell": 2}, "on_each_pair's_order": {"agree": 0, "disagree": 1}, "mean_difference": 0.31, "mean_absolute_difference_as_percent_of_the_mean_size": 98.4, "mean_absolute_difference_in_changes_between_members_as_percent_of_their_mean_size": 200.0}, "RPBE against r²SCAN+rVV10": {"on_each_member's_sign": {"agree": 0, "disagree": 2}, "on_each_pair's_order": {"agree": 1, "disagree": 0}, "mean_difference": 0.425, "mean_absolute_difference_as_percent_of_the_mean_size": 134.9, "mean_absolute_difference_in_changes_between_members_as_percent_of_their_mean_size": 60.0}}}, {"quantity": "the adsorption energy, in eV", "methods_and_checks": ["Plane-wave PAW DFT on slabs in the DFT code, with no zero-point terms. A learned potential proposed the structures, r²SCAN+rVV10 converged them, and any other method is a single point on those. This sort of step missed our check against measurements. Against 4 measured apparent activation energies, of silanes with silica's OH and of water with Al–CH₃, with zero-point terms added, r²SCAN+rVV10 was off by 0.27 eV on average (31% of their mean size), and too low in 2. On the same structures the error was 0.26 eV (30%) in HSE06-D3(BJ), 0.28 eV (33%) in rev-vdW-DF2, 0.48 eV (56%) in RPBE. Of 5 differences over 0.3 eV between those cases, r²SCAN+rVV10 had the right sign in 3, and was off by 0.45 eV (55%) on average. One reference was measured in supercritical CO₂, and one is our slope through two measured rates. No barrier of a metal precursor, or on a nitride, was checked. As a rough test of energies, one molecule's ligand exchanges in r²SCAN+rVV10 released this share of a whole cycle's measured heat, which includes the film's condensation: 72% for Al₂O₃. RPBE has no dispersion term, so can put a state that dispersion binds, as it does a large adsorbed molecule, far too high. The methods' agreement is therefore also counted without it. A value “on a cluster” is a hybrid's on the slab, corrected to the named method on a cluster that is cut from it, and so isn't independent of that hybrid's."], "members": [{"member": "H₂O", "note": "In its adsorbed state a bond of the surface's own has already changed.", "r²SCAN+rVV10": -1.02, "CCSD(T) on a cluster": -0.95, "HSE06-D3(BJ)": -1.01, "rev-vdW-DF2": -0.92, "RPBE": -0.63, "ωB97M-V": -0.94}, {"member": "NH₃", "note": "In its adsorbed state a bond of the surface's own has already changed.", "r²SCAN+rVV10": -1.04, "CCSD(T) on a cluster": -1.02, "HSE06-D3(BJ)": -1.09, "rev-vdW-DF2": -0.99, "RPBE": -0.83, "ωB97M-V": -1.0}], "agreement": {"margin": 0.03, "all methods but CCSD(T) on a cluster and RPBE": {"on_each_member's_sign": {"agree": 2, "disagree": 0}, "on_each_pair's_order": {"agree": 0, "disagree": 0, "too_close_to_tell": 1}}, "all methods": {"on_each_member's_sign": {"agree": 2, "disagree": 0}, "on_each_pair's_order": {"agree": 0, "disagree": 0, "too_close_to_tell": 1}}, "HSE06-D3(BJ) against r²SCAN+rVV10": {"on_each_member's_sign": {"agree": 2, "disagree": 0}, "on_each_pair's_order": {"agree": 0, "disagree": 0, "too_close_to_tell": 1}, "mean_difference": -0.02, "mean_absolute_difference_as_percent_of_the_mean_size": 2.9, "mean_absolute_difference_in_changes_between_members_as_percent_of_their_mean_size": null}, "rev-vdW-DF2 against r²SCAN+rVV10": {"on_each_member's_sign": {"agree": 2, "disagree": 0}, "on_each_pair's_order": {"agree": 0, "disagree": 0, "too_close_to_tell": 1}, "mean_difference": 0.075, "mean_absolute_difference_as_percent_of_the_mean_size": 7.3, "mean_absolute_difference_in_changes_between_members_as_percent_of_their_mean_size": null}, "ωB97M-V against r²SCAN+rVV10": {"on_each_member's_sign": {"agree": 2, "disagree": 0}, "on_each_pair's_order": {"agree": 0, "disagree": 0, "too_close_to_tell": 1}, "mean_difference": 0.06, "mean_absolute_difference_as_percent_of_the_mean_size": 5.8, "mean_absolute_difference_in_changes_between_members_as_percent_of_their_mean_size": null}, "CCSD(T) on a cluster against r²SCAN+rVV10": {"on_each_member's_sign": {"agree": 2, "disagree": 0}, "on_each_pair's_order": {"agree": 0, "disagree": 0, "too_close_to_tell": 1}, "mean_difference": 0.045, "mean_absolute_difference_as_percent_of_the_mean_size": 4.4, "mean_absolute_difference_in_changes_between_members_as_percent_of_their_mean_size": null}, "RPBE against r²SCAN+rVV10": {"on_each_member's_sign": {"agree": 2, "disagree": 0}, "on_each_pair's_order": {"agree": 0, "disagree": 0, "too_close_to_tell": 1}, "mean_difference": 0.3, "mean_absolute_difference_as_percent_of_the_mean_size": 29.1, "mean_absolute_difference_in_changes_between_members_as_percent_of_their_mean_size": null}}}, {"quantity": "the reaction energy, in eV", "methods_and_checks": ["Plane-wave PAW DFT on slabs in the DFT code, with no zero-point terms. A learned potential proposed the structures, r²SCAN+rVV10 converged them, and any other method is a single point on those. This sort of step missed our check against measurements. Against 4 measured apparent activation energies, of silanes with silica's OH and of water with Al–CH₃, with zero-point terms added, r²SCAN+rVV10 was off by 0.27 eV on average (31% of their mean size), and too low in 2. On the same structures the error was 0.26 eV (30%) in HSE06-D3(BJ), 0.28 eV (33%) in rev-vdW-DF2, 0.48 eV (56%) in RPBE. Of 5 differences over 0.3 eV between those cases, r²SCAN+rVV10 had the right sign in 3, and was off by 0.45 eV (55%) on average. One reference was measured in supercritical CO₂, and one is our slope through two measured rates. No barrier of a metal precursor, or on a nitride, was checked. As a rough test of energies, one molecule's ligand exchanges in r²SCAN+rVV10 released this share of a whole cycle's measured heat, which includes the film's condensation: 72% for Al₂O₃. RPBE has no dispersion term, so can put a state that dispersion binds, as it does a large adsorbed molecule, far too high. The methods' agreement is therefore also counted without it. A value “on a cluster” is a hybrid's on the slab, corrected to the named method on a cluster that is cut from it, and so isn't independent of that hybrid's."], "members": [{"member": "H₂O", "r²SCAN+rVV10": -1.98, "HSE06-D3(BJ)": -1.86, "rev-vdW-DF2": -1.91, "RPBE": -2.0, "ωB97M-V": -1.89}, {"member": "NH₃", "r²SCAN+rVV10": -1.33, "HSE06-D3(BJ)": -1.26, "rev-vdW-DF2": -1.3, "RPBE": -1.36, "ωB97M-V": -1.22}], "agreement": {"margin": 0.03, "all methods but RPBE": {"on_each_member's_sign": {"agree": 2, "disagree": 0}, "on_each_pair's_order": {"agree": 1, "disagree": 0}}, "all methods": {"on_each_member's_sign": {"agree": 2, "disagree": 0}, "on_each_pair's_order": {"agree": 1, "disagree": 0}}, "HSE06-D3(BJ) against r²SCAN+rVV10": {"on_each_member's_sign": {"agree": 2, "disagree": 0}, "on_each_pair's_order": {"agree": 1, "disagree": 0}, "mean_difference": 0.095, "mean_absolute_difference_as_percent_of_the_mean_size": 5.7, "mean_absolute_difference_in_changes_between_members_as_percent_of_their_mean_size": 7.7}, "rev-vdW-DF2 against r²SCAN+rVV10": {"on_each_member's_sign": {"agree": 2, "disagree": 0}, "on_each_pair's_order": {"agree": 1, "disagree": 0}, "mean_difference": 0.05, "mean_absolute_difference_as_percent_of_the_mean_size": 3.0, "mean_absolute_difference_in_changes_between_members_as_percent_of_their_mean_size": 6.2}, "ωB97M-V against r²SCAN+rVV10": {"on_each_member's_sign": {"agree": 2, "disagree": 0}, "on_each_pair's_order": {"agree": 1, "disagree": 0}, "mean_difference": 0.1, "mean_absolute_difference_as_percent_of_the_mean_size": 6.0, "mean_absolute_difference_in_changes_between_members_as_percent_of_their_mean_size": 3.1}, "RPBE against r²SCAN+rVV10": {"on_each_member's_sign": {"agree": 2, "disagree": 0}, "on_each_pair's_order": {"agree": 1, "disagree": 0}, "mean_difference": -0.025, "mean_absolute_difference_as_percent_of_the_mean_size": 1.5, "mean_absolute_difference_in_changes_between_members_as_percent_of_their_mean_size": 1.5}}}]}